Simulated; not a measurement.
{"formula": "Cr2RhPt9", "space_group": "P4/mmm", "property": "magnetic moments under pressure", "method": {"name": "r²SCAN, from cells of slightly less and more volume with the shape and atoms relaxed, at 0 K", "program": "dft", "known_error": "In our tests of r²SCAN on three strongly magnetic metals, the net moment's fall with pressure was within 12% of the measured one in two of them, but three times too small in YFe₂, and in 29 crystals whose d ln m/d ln V was 1 or more, another meta-GGA found no magnetic order in half, and typically differed by a factor of two in the rest."}, "notes": ["The values leave out spin–orbit coupling.", "The remaining notes are on the crystal's structure and ground state.", "r²SCAN puts the magnetic metals Cr, Fe and Co too low in energy beside many of their compounds, so one that has been made can seem unstable, most of all where that element is among its competing phases.", "The magnetic orders were compared without spin–orbit coupling, which is strong on Rh, and can change which is lowest.", "r²SCAN can give a metal moments that are too large, or that the real one lacks, and can choose the wrong order."], "values": {"log_moment_slope_with_log_volume": 1.05, "hydrostatic_bulk_modulus_GPa": 243}, "structure": {"cell": {"a": 3.899, "c": 11.751}, "sites": [["Cr", "2g", 0, 0, 0.3321], ["Rh", "1a", 0, 0, 0], ["Pt", "1c", 0.5, 0.5, 0], ["Pt", "2e", 0, 0.5, 0.5], ["Pt", "2h", 0.5, 0.5, 0.3346], ["Pt", "4i", 0, 0.5, 0.169]], "relaxed_in": "r²SCAN", "starting_structure": "a calculated one from the Alexandria database"}, "ground_state": {"method": "r²SCAN", "program": "dft", "energy_above_hull_meV_per_atom": 6, "magnetic_order": "antiferromagnetic"}, "notes_on_the_results": {"notes": ["With 2% less and more volume (steps of 0.02 in ln V), and the shape and atoms relaxed, in the same magnetic order, the pressure changes by +5.13 and −4.61 GPa, which is a bulk modulus of 243 GPa. Each 1% of volume changes a by 0.33% and c by 0.34%.", "The integral of the spin density's size, which is 0.72 μB per atom, changes by −2.13% when squeezed and by +2.08% when stretched, so d ln m/d ln V is 1.05."]}, "run_times": {"this_property": ["r²SCAN relaxation in a fixed cell, 7 runs (24 atoms, 243 k-points, spin-polarised): from 42 s (1 step) to 89 s (3 steps) on 16 vCPUs (Intel Xeon), summing to 7.1 min."]}}